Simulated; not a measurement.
{"formula": "K2Mn2C12O12·2H2O", "space_group": "P2_1/c", "property": "refractive index and optical absorption", "method": {"name": "r²SCAN+rVV10 by independent particles, moved to HSE06's gap, without excitons, local fields, phonons or spin–orbit coupling", "program": "dft", "known_error": "We have no test on magnets, and in our tests on 54 other crystals with direct gaps over 1.2 eV, it missed the refractive index measured below the gap by 3% on average."}, "notes": ["In a magnet one shift for all transitions is crude, and those within an ion's own shell, which colour many such crystals, are missing.", "The onsets share the error of HSE06's gap. In our tests on eight chalcogenides of divalent manganese, HSE06 missed the measured gap by 0.3 eV on average, and was about 1 eV too narrow in the one oxide.", "Coordinates of k are in the reciprocal axes of the conventional cell.", "The remaining notes are on the crystal's structure and ground state.", "Without a U, the gap in r²SCAN+rVV10 of a compound with moments on an open d shell can be several times too narrow.", "r²SCAN+rVV10 can choose the wrong magnetic order, or give one to a crystal that really has none."], "structure": {"cell": {"a": 8.354, "b": 10.812, "c": 9.303, "beta": 118.49}, "sites": [["K", "4e", 0.1153, 0.1746, 0.1238], ["Mn", "4e", 0.4161, 0.5967, 0.6825], ["H", "4e", 0.3724, 0.1132, 0.4796], ["H", "4e", 0.4154, 0.2522, 0.524], ["C", "4e", 0.0529, 0.5618, 0.9], ["C", "4e", 0.1162, 0.6167, 0.7872], ["C", "4e", 0.1212, 0.0108, 0.6685], ["C", "4e", 0.173, 0.5536, 0.0674], ["C", "4e", 0.2441, 0.0314, 0.8487], ["C", "4e", 0.3443, 0.6286, 0.1325], ["O", "4e", 0.0355, 0.7067, 0.7002], ["O", "4e", 0.2051, 0.522, 0.4479], ["O", "4e", 0.2473, 0.5557, 0.7873], ["O", "4e", 0.3242, 0.7346, 0.0702], ["O", "4e", 0.3733, 0.1074, 0.8873], ["O", "4e", 0.3879, 0.1744, 0.5615], ["O", "4e", 0.4938, 0.587, 0.2417]], "relaxed_in": "r²SCAN+rVV10", "starting_structure": "a measured one from the Crystallography Open Database"}, "values": {"refractive_index_at_long_wavelengths": 1.75, "electronic_permittivity": 3.07, "refractive_index_at_589_nm": 1.79, "refractive_index_at_589_nm_by_polarisation": {"along b": 1.75, "along c": 1.79, "perpendicular to the bc plane": 1.83}, "birefringence_at_long_wavelengths": 0.066, "birefringence_at_589_nm": 0.074, "abbe_number": 23, "onset_of_direct_absorption_at_1_per_μm_eV": 3.29, "onset_above_band_gap_eV": 0.01, "onset_of_direct_absorption_at_10_per_μm_eV": 3.33, "direct_absorption_at_589_nm_per_μm": 0, "efficiency_of_an_ideal_solar_cell_0.5_μm_thick_by_direct_absorption_percent": 1.0}, "ground_state": {"method": "r²SCAN+rVV10", "program": "dft", "energy_above_hull_meV_per_atom": 127, "magnetic_order": "antiferromagnetic"}, "notes_on_the_results": {"notes": ["Every transition is moved up by 1.54 eV, which makes the least direct gap 3.29 eV, as in HSE06. That is also its band gap, to within 0.02 eV.", "The transition across r²SCAN+rVV10's least direct gap, at the zone-boundary point k = (0.5, 0.5, 0), is weak: its Kane energy 2|p|²/m is 0.02 eV, as a mean over polarisations. That is summed over the 2 transitions within about 0.03 eV of the lowest. The first transition at that point whose mean Kane energy is 1 eV or more lies 2.96 eV higher. But absorption is strong just above that gap, so the transition across the least direct gap doesn't describe the edge.", "Up to 10 eV, the mean ε₂, smoothed by 0.1 eV, has 6 peaks, of which the lowest in energy and the most prominent are 0.53 at 4.1 eV, 2.7 at 5.5 eV, 2.5 at 6.2 eV and 2.5 at 8.9 eV."]}, "run_times": {"this_property": ["HSE06 single point with band energies (68 atoms, 12 k-points, bands at 7 k-points, spin-polarised): 4.8 min on 32 vCPUs (Intel Xeon).", "r²SCAN+rVV10 single point with independent-particle optics (68 atoms, 60 k-points, 377 bands, k·p interpolation between the k-points, spin-polarised): 4.8 min on 16 vCPUs (AMD EPYC).", "r²SCAN+rVV10 single point with independent-particle optics (68 atoms, 60 k-points, 1 k-point for the optics, 110 empty bands, spin-polarised): 5.6 min on 16 vCPUs (AMD EPYC).", "Together these used 5.3 vCPU-hours."]}}